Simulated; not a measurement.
{"formula": "Rh2PdSn", "space_group": "I4/mmm", "property": "orbital make-up of the electronic states", "method": {"name": "r²SCAN, with Löwdin's projections of the states", "program": "our DFT code", "known_error": "In our tests on 61 crystals, our DFT code and VASP agreed within 0.05 eV on a centre and 1 point on a share nine times in ten, but another choice of orbitals often changes a share by 10 to 60% of itself, and typically moves a centre by 0.1 eV, or by 0.3 for an early metal's d and 0.7 for a metal's p."}, "notes": ["Our DFT code projects the states on free atoms' orbitals, made orthogonal by Löwdin's method, and our own script averages over energy, so counts and shares are approximate.", "A shell's centre is the mean energy of the middle 80% of its filled states, over all its element's atoms, and its marks are the means around their 10% and 90% points. Its count includes its share of the bonds, so a formally empty shell has one too.", "Energies are from the Fermi level, and states are counted down to −12 eV, or −17 for Sn 5s and Sn 5p. A shell may have gaps between its marks, so its centre is a mean and needn't be a level. Weight in a distant band can pull a mark far out, and the centre too.", "Densities of states are of both spins, and are converged to about 5%, except beside narrow peaks and in dips. Those at the Fermi level are averaged over about 0.1 eV, so beside a steep edge they take in its tail.", "The rest of the states lies in shells that aren't named, such as most elements' outer s, or in no orbital, as between the atoms. Most metals' empty p shells aren't projected on, so their neighbours' counts and shares take in part of that weight.", "These states are calculated without spin–orbit coupling, which would split Sn 5p."], "caution": "The crystal's structure or ground state is in some doubt; see the notes after the results.", "structure": {"cell": {"a": 4.118, "c": 7.277}, "sites": [["Rh", "4d", 0, 0.5, 0.25], ["Pd", "2a", 0, 0, 0], ["Sn", "2b", 0, 0, 0.5]], "relaxed_in": "r²SCAN", "starting_structure": "a calculated one from the Alexandria database"}, "values": {"filled_shells": {"Rh 4d": {"electrons_per_atom": 8.4, "centre_eV": -2.27, "lower_mark_eV": -4.6, "upper_mark_eV": -0.5}, "Pd 4d": {"electrons_per_atom": 9.2, "centre_eV": -3.03, "lower_mark_eV": -4.8, "upper_mark_eV": -0.8}, "Sn 5s": {"electrons_per_atom": 1.3, "centre_eV": -8.24, "lower_mark_eV": -9.5, "upper_mark_eV": -2.7}, "Sn 5p": {"electrons_per_atom": 2.5, "centre_eV": -4.09, "lower_mark_eV": -5.8, "upper_mark_eV": -1.3}}, "states_at_the_fermi_level_per_eV_per_atom": 1.19, "mean_states_per_eV_per_atom_in_ranges_from_the_fermi_level": {"−1.5 to 0 eV": 1.44, "−0.3 to 0 eV": 1.33, "0 to 0.3 eV": 0.88, "0 to 1.5 eV": 0.44}, "shares_at_the_fermi_level_percent": {"Rh 4d": 66, "Pd 4d": 26, "Sn 5p": 4, "Sn 5s": 1, "the rest": 3}, "states_at_the_fermi_level_per_eV_per_atom_of_its_element": {"Rh 4d": 1.57, "Pd 4d": 1.22, "Sn 5s": 0.038, "Sn 5p": 0.2}}, "ground_state": {"method": "r²SCAN", "program": "our DFT code", "energy_above_hull_meV_per_atom": 68, "magnetic_order": "ferromagnetic", "kind_of_order_is_decided_in_this_method": false}, "notes_on_the_results": {"notes": ["Within 1.5 eV of the Fermi level the density of states, per eV and atom and averaged over about 0.1 eV, is highest (2.24) at −1.20 eV. It stays above half of that from −2.08 to −0.78 eV, which reaches beyond those 1.5 eV. Within 1.5 eV of the Fermi level it is lowest (0.27) at +1.00 eV.", "The remaining notes are on the crystal's structure and ground state.", "The magnetic order is undecided, since the lowest states are too close to rank with confidence. DFT often gives a metal weak moments that the real one lacks, so this one's may not be real."]}, "run_times": {"this_property": ["Our DFT code, r²SCAN single point with density of states (4 atoms, 10×10×10 k-mesh, 18×18×18 k-mesh for the density of states, spin-polarised): 23 s on 16 vCPUs (AMD EPYC)."]}}